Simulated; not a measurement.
{"formula": "Ti3O5(SeO3)", "space_group": "P1", "property": "relaxed structure and formation energy", "method": {"name": "r²SCAN", "program": "dft", "known_error": "On oxides and halides in our tests, it missed measured formation enthalpies by 0.07 eV per atom and volumes by 1% on average. Its competing phases and elements may have used any of our builds. Put on one zero, their energies agreed within 0.13 meV per atom in nine of ten, but about one magnetic run in fifty ended in another state."}, "notes": ["A learned potential took the relaxation's first steps, and DFT finished it. No distortion of lower symmetry was looked for, except any that an order of spins or orbitals brings, so the crystal may be unstable against one.", "The hull is built from a list of measured and predicted phases of these elements, in the same method. Most of those were relaxed by a learned potential and then loosely by DFT, which in a few left the potential's cell as it was.", "In our tests the cohesive energies of 22 transition metals missed by 0.4 eV per atom on average, and a compound carries its elements' errors in proportion.", "A label such as Ti1 counts that element's sites, in the structure's order.", "Our list of phases has no other structure of this formula, so none was compared.", "The gap in r²SCAN is typically 20 to 30% too narrow, by our tests."], "values": {"formation_energy_eV_per_atom": -2.589, "energy_above_hull_meV_per_atom": 102, "cohesive_energy_eV_per_atom": 5.86, "band_gap_eV": 2.86, "gap_is_direct": false, "least_direct_gap_eV": 3.07, "density_g_per_cm3": 3.74, "volume_Å3_per_atom": 12.99, "magnetic_order": "none", "dimensions_of_bonding": 3, "is_polar": true, "nearest_neighbours_Å": {"Se–O": 1.68, "Ti–O": 1.78}, "neighbours": {"Ti1": "6 O at 1.85 to 2.12 Å [TiO₆ octahedron, uneven bonds, angles 76 to 110°]", "Ti2": "5 O at 1.79 to 2.01 Å", "Ti3": "5 O (4 at 1.78 to 1.93 and 1 at 2.31 Å) [1 more O at 2.78 Å]", "Se": "3 O (1 at 1.68, 1 at 1.72 and 1 at 1.74 Å) [SeO₃ trigonal pyramid]", "O1 and O3": "2 Ti at 1.78 to 1.91 Å (152 to 159° apart)", "O2 and O8": "3 Ti at 1.88 to 2.12 Å", "O4": "2 Ti at 1.79 and 1.84 Å (124° apart)", "O5": "1 Se at 1.74 Å and 2 Ti at 2.01 and 2.31 Å", "O6 and O7": "1 Se at 1.68 to 1.72 Å and 1 Ti at 1.98 to 1.99 Å (Se–O–Ti 109 to 117°)"}, "shortest_distances_of_other_pairs_Å": {"Ti–Ti": 2.97}, "lowest_mixture_of_other_formulas": [{"formula": "TiO2", "space_group": "I4_1/amd", "share_of_atoms": 0.625, "formation_energy_eV_per_atom": -3.326, "structure_is_from": "the Materials Project"}, {"formula": "Ti(SeO3)2", "space_group": "P2_1/c", "share_of_atoms": 0.375, "formation_energy_eV_per_atom": -1.634, "structure_is_from": "the Materials Project"}], "energy_above_that_mixture_meV_per_atom": 102}, "structure": {"cell": {"a": 5.055, "b": 5.346, "c": 6.257, "alpha": 87.01, "beta": 80.25, "gamma": 69.23}, "sites": [["Ti", "1a", 0, 0, 0], ["Ti", "1a", 0.2084, 0.9429, 0.5255], ["Ti", "1a", 0.452, 0.3411, 0.7239], ["Se", "1a", 0.8209, 0.532, 0.2254], ["O", "1a", 0.0969, 0.9115, 0.2733], ["O", "1a", 0.2359, 0.7142, 0.7924], ["O", "1a", 0.2536, 0.195, 0.9214], ["O", "1a", 0.3489, 0.2095, 0.4984], ["O", "1a", 0.5695, 0.6207, 0.4602], ["O", "1a", 0.687, 0.3396, 0.0953], ["O", "1a", 0.7236, 0.8082, 0.0728], ["O", "1a", 0.8413, 0.1276, 0.7046]], "relaxed_in": "r²SCAN", "before_relaxation": {"source": "a calculated one from the Alexandria database", "space_group": "P1", "cell": {"a": 5.129, "b": 5.402, "c": 6.352, "alpha": 87.31, "beta": 80.16, "gamma": 68.81}, "sites": [["Ti", "1a", 0, 0, 0], ["Ti", "1a", 0.2026, 0.9442, 0.5249], ["Ti", "1a", 0.447, 0.3401, 0.7237], ["Se", "1a", 0.8211, 0.5332, 0.2248], ["O", "1a", 0.0974, 0.9138, 0.271], ["O", "1a", 0.2359, 0.7153, 0.7895], ["O", "1a", 0.2508, 0.1973, 0.9218], ["O", "1a", 0.3394, 0.212, 0.5008], ["O", "1a", 0.5665, 0.6246, 0.4591], ["O", "1a", 0.6875, 0.3385, 0.0954], ["O", "1a", 0.7279, 0.8083, 0.0692], ["O", "1a", 0.8364, 0.1274, 0.7039]]}}, "notes_on_the_results": {"notes": ["Through its 6 O, Ti1 shares an edge with 1 Ti, and corners with 4 Ti (Ti–O–Ti 117 to 159°) and 2 Se. Through its 5 O, Ti2 shares edges with 2 Ti, and corners with 3 Ti (Ti–O–Ti 124 to 159°) and 1 Se. Through its 5 O, Ti3 shares an edge with 1 Ti, and corners with 5 Ti (Ti–O–Ti 117 to 152°) and 1 Se. Through its 3 O, Se shares corners with 4 Ti.", "The formation energy is relative to ω-Ti (lower in r²SCAN than its usual form), trigonal Se and O₂ molecules.", "The TiO₂ in the mixture lies 14 meV per atom below its usual form, which is in space group P4_2/mnm (COD 9001681).", "No moments survive from a start with parallel spins.", "The band gap is indirect, from a point near k = (0.1, −0.15, 0.29) to the zone-boundary point k = (0.5, 0.5, 0). The least direct gap lies at Γ. Here k is in the reciprocal axes of the conventional cell."]}, "run_times": {"relaxation_and_ground_state": ["The learned potential PET-MAD, first guess at the structure, which DFT may not use (12 atoms): 11 s on 4 vCPUs (AMD EPYC).", "r²SCAN single point (12 atoms, 75 k-points, spin-polarised): 31 s on 4 vCPUs (AMD EPYC).", "r²SCAN single point (12 atoms, 252 k-points): 13 s on 16 vCPUs (AMD EPYC).", "r²SCAN relaxation (12 atoms, 75 k-points, 7 steps): 11 s on 16 vCPUs (AMD EPYC).", "r²SCAN single point with band energies (12 atoms, 60 k-points, bands at 204 k-points): 11 s on 16 vCPUs (AMD EPYC).", "r²SCAN single point with band energies (12 atoms, 60 k-points, bands at 29 k-points): 16 s on 4 vCPUs (AMD EPYC).", "Together these used 13 vCPU-minutes."]}}